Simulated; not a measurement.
{"formula": "MnSc2SnO6", "space_group": "R3", "property": "surface energy and band edges", "of": {"face": "(1 0 -1 4)", "terminations": ["O, with 2 O at 0.83 Å beneath it as cut", "O, with 2 O at 0.79 Å beneath it as cut"]}, "method": {"name": "r²SCAN+U (U = 1.7 eV on Mn) on a slab, with HSE06 for the band edges that are marked so", "program": "dft", "known_error": "Magnets with a gap are untested, and on ten faces of other crystals ionisation energies were on average 0.8 eV too low in r²SCAN and 0.4 eV off in HSE06, and up to 1.7 and 1.1 too low. No slab in those tests had a U."}, "notes": ["The slab was started in the crystal's magnetic order, and no other was tried at the face.", "The band edges are the crystal's own, and leave out the face's states in the gap, which either side may hold.", "The moments are sizes, for each element's outermost atoms, however deep those lie. Each is within a sphere whose radius is about 0.4 of its atom's shortest bond, so a change in that bond at the face changes the value by that alone.", "The cut parts a slightly buckled plane of atoms, and a face that ends in the whole plane can have very different values.", "The cut breaks 9.6 Sc–O (2.07 to 2.21 Å), 7.2 Mn–O (2.11 to 2.34 Å) and 2.4 Sn–O (2.13 Å) bonds per nm², for the two new faces together.", "The slab's two sides differ, so its energy and stress are their means, and any pair of numbers is in the order of the terminations.", "With a U, the d or f electrons at a face may have several states, and no other was sought.", "The slab is bare and stoichiometric. A learned potential (PET-OMat) chose its cut and starting positions, from which r²SCAN+U relaxed it, with its middle held. A reconstruction may have been missed.", "The values leave out spin–orbit coupling.", "The remaining notes are on the crystal's structure and ground state.", "In our tests on oxides of divalent Mn or Ni, the gap in r²SCAN with a U was mostly too narrow, by up to 1.8 eV.", "r²SCAN+U can choose the wrong magnetic order, or give one to a crystal that really has none."], "values": {"mean_surface_energy_J_per_m2": 1.35, "ionisation_energy_eV": [6.09, 6.2], "electron_affinity_eV": [3.38, 3.49], "ionisation_energy_hse06_eV": [6.66, 6.85], "electron_affinity_hse06_eV": [3.04, 3.23], "empty_surface_states_below_conduction_bottom_eV": 0.25, "mean_tensile_surface_stress_averaged_over_directions_N_per_m": 1.5, "outer_atoms_move_out_from_slab_middle_A": [{"O": -0.09}, {"O": -0.06}], "moment_within_spheres_of_topmost_atoms_μB": [{"Mn": 4.06}, {"Mn": 4.04}], "their_moment_within_spheres_in_the_crystal_μB": [{"Mn": 4.18}, {"Mn": 4.18}]}, "structure": {"cell": {"a": 5.352, "c": 14.373}, "sites": [["Mn", "3a", 0, 0, 0], ["Sc", "3a", 0, 0, 0.2164], ["Sc", "3a", 0, 0, 0.7188], ["Sn", "3a", 0, 0, 0.5111], ["O", "9b", 0.0044, 0.3122, 0.1152], ["O", "9b", 0.0486, 0.6811, 0.2781]], "relaxed_in": "r²SCAN+U (U = 1.7 eV on Mn)", "starting_structure": "a calculated one from the Alexandria database", "slab": {"atoms": 60, "thickness_A": 17.0, "surface_cell": {"a": 5.35, "b": 7.82, "gamma": 90.0}}}, "ground_state": {"method": "r²SCAN+U", "program": "dft", "energy_above_hull_meV_per_atom": 35, "magnetic_order": "antiferromagnetic"}, "run_times": {"this_property": ["The learned potential PET-OMat, first guess at the structure, which DFT may not use (20 atoms): 15 s on 4 vCPUs (AMD EPYC).", "The learned potential PET-OMat, screening and relaxations of candidate slabs, 5 runs: from 59 s (at most 96 atoms, 1 face) to 5.3 min (at most 200 atoms, 6 faces) on 16 vCPUs, summing to 13 min.", "r²SCAN+U single point, 19 runs (spin-polarised): from 16 s (20 atoms, 60 k-points) to 26 min (100 atoms, 60 k-points, cell with vacuum) on 16 vCPUs, summing to 71 min.", "r²SCAN+U single point (100 atoms, 66 k-points, spin-polarised, cell with vacuum): 7.8 min on 32 vCPUs (AMD EPYC).", "r²SCAN+U relaxation in a fixed cell, 4 runs (9 k-points, spin-polarised, cell with vacuum): from 41 s (40 atoms, 5 steps) to 76 s (60 atoms, 6 steps) on 16 vCPUs, summing to 3.7 min.", "r²SCAN+U single point with band energies, 3 runs (spin-polarised): from 9 s (20 atoms, 36 k-points, bands at 1 k-point) to 2.7 min (60 atoms, 16 k-points, bands at 38 k-points, cell with vacuum) on 16 vCPUs (AMD EPYC), summing to 5.3 min.", "HSE06 single point with band energies (20 atoms, 36 k-points, bands at 2 k-points, spin-polarised): 71 s on 16 vCPUs (AMD EPYC).", "HSE06 single point, 2 runs (40 atoms, spin-polarised, cell with vacuum): 1.8 min (9 k-points) and 2.4 min (6 k-points) on 16 vCPUs (AMD EPYC).", "Together these used 30 vCPU-hours.", "These runs were for 5 cuts of its faces together."]}}